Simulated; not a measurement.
{"formula": "BaSnOTe", "space_group": "Pnma", "property": "electric field gradients and quadrupole couplings", "method": {"name": "r²SCAN+rVV10", "program": "dft", "known_error": "In our tests on 74 crystals, 83 quadrupole couplings of various elements lay typically 10% from the measured ones, and within 25% four times in five, though small ones can be far off."}, "notes": ["The gradients are for atoms at rest. Vzz is the tensor's principal value of largest size. A coupling is the size of eQVzz/h, for the isotope's tabulated quadrupole moment Q (Stone, IAEA, INDC(NDS)-0833, 2021).", "Spin–orbit coupling is left out, which can move the gradients at and beside Sn and Te. In our tests it moved some heavy elements' by next to nothing, and Bi's in Bi₂Se₃ by over half.", "The remaining notes are on the crystal's structure and ground state.", "The gap in r²SCAN+rVV10 is typically 20 to 30% too narrow, by our tests."], "caution": "Some of these results are doubtful; see the notes after them.", "structure": {"cell": {"a": 8.178, "b": 4.512, "c": 12.079}, "sites": [["Ba", "4c", 0.1869, 0.25, 0.0576], ["Sn", "4c", 0.0744, 0.25, 0.7468], ["O", "4c", 0.4713, 0.25, 0.6027], ["Te", "4c", 0.1472, 0.25, 0.3503]], "relaxed_in": "r²SCAN+rVV10", "starting_structure": "a calculated one from the Open Quantum Materials Database"}, "values": {"sites": {"Ba": {"Vzz_1e21_V_per_m2": 6.97, "asymmetry": 0.84, "isotope": "137Ba", "quadrupole_coupling_size_MHz": 39.8, "highest_NQR_line_MHz": 22.1}, "Sn": {"Vzz_1e21_V_per_m2": -29.3, "asymmetry": 0.04}, "O": {"Vzz_1e21_V_per_m2": 6.66, "asymmetry": 0.05, "Vzz_axis": "towards a neighbouring Sn", "isotope": "17O", "quadrupole_coupling_size_MHz": 4.12, "highest_NQR_line_MHz": 1.24}, "Te": {"Vzz_1e21_V_per_m2": -14.6, "asymmetry": 0.13}}}, "ground_state": {"method": "r²SCAN+rVV10", "program": "dft", "energy_above_hull_meV_per_atom": 44, "magnetic_order": "none"}, "notes_on_the_results": {"notes": ["Among the atoms of O, Vzz lies along 2 different directions.", "By Löwdin's projections, O's p orbital along the axis of Vzz holds 1.54 electrons, and the two across it 1.73 each on average. These counts move charge from anions to cations, so they compare only between sites with like neighbours, and to about 0.03 electron. In our tests an imbalance of under 0.2 electron followed the gradient poorly.", "Where the asymmetry is near 1, Vzz's sign and axis say little."]}, "run_times": {"this_property": ["r²SCAN+rVV10 single point with electric field gradients (16 atoms, 96 k-points): 14 s on 16 vCPUs (AMD EPYC).", "r²SCAN+rVV10 single point (16 atoms, 96 k-points): 18 s on 16 vCPUs (AMD EPYC).", "Together these used 8.5 vCPU-minutes."]}}